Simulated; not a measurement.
{"title": "H• breaking the last Ge–Si back bond of (*Si)GeCl₃, from the Ge side, on Si₀.₅Ge₀.₅(100)-(2×1), with one Cl on each dimer atom (after 2 Cl₂), at site 5", "sort": "a radical's attack on the last back bond", "process": "chemical etching, by neutral molecules or atoms in a vacuum, with no ions, light or solvent", "equation": "(*Si)GeCl₃ + H(g) → *Si• + GeHCl₃(g)", "notation": "A star marks an atom that is bound to the rest of the solid, a dot a dangling bond, and (g) one molecule or atom in the gas.", "surface": "Si₀.₅Ge₀.₅(100)-(2×1), with one Cl on each dimer atom. The surface had already been through (*Ge)(*Si)(*SiCl)GeCl + Cl₂(g) → (*Ge)(*Si)GeCl₂ + *SiCl₂. Then came (*Ge)(*Si)GeCl₂ + Cl₂(g) → (*Si)GeCl₃ + *GeCl. Each earlier step gave the lowest such product that a search found, whatever its barrier.", "molecules": ["H, hydrogen atom"], "series": [{"series": "A radical breaks one of a surface atom's bonds (the surface: Si₀.₅Ge₀.₅(100)-(2×1), with one Cl on each dimer atom; the site: 5; the bond: to *Si (a back bond); the atom's end groups: Cl₃; the atom's bonds to the solid: 1; the atom that the radical attacks: the reacting one; the earlier steps: 2 × Cl₂)", "what_changes": "the etchant", "here": "H"}, {"series": "A radical breaks one of a surface atom's bonds (the etchant: H; the atom's end groups: Cl₃; the atom's bonds to the solid: 1; the atom that the radical attacks: the reacting one; the earlier steps: 2 × Cl₂; the kind of bond: one to the solid)", "what_changes": "the surface and its site", "here": "Si₀.₅Ge₀.₅(100)-(2×1), with one Cl on each dimer atom; site 5; (*Si)GeCl₃; bond to *Si (a back bond)"}, {"series": "A radical breaks one of a surface atom's bonds (the etchant: H; the surface: Si₀.₅Ge₀.₅(100)-(2×1), with one Cl on each dimer atom; the site: 5; the atom's end groups at first: Cl; the atom that the radical attacks: the reacting one; the kind of bond: one to the solid; the earlier steps' gas: Cl₂)", "what_changes": "the number of earlier steps on that atom, and where an atom has unlike bonds the one that breaks", "here": "2, (*Si)GeCl₃, bond to *Si (a back bond)"}, {"series": "A radical breaks one of a surface atom's bonds (the etchant: H; the surface: Si₀.₅Ge₀.₅(100)-(2×1), with one X on each dimer atom; the site: atom 54, (*Si)GeX₃; the bond: to *Si (a back bond); the atom's end groups: X₃; the atom's bonds to the solid: 1; the atom that the radical attacks: the reacting one; the earlier steps: 2 × X₂)", "what_changes": "the halogen X", "here": "Cl"}], "method": {"slab": "The slab was cut from the bulk crystal, with 7 atomic layers and an H-capped back. The lowest 2 layers and their H are held. For this record DFT relaxed all but the 32 held atoms of the slab's 84 (Ge₂₈Si₂₈H₁₆Cl₁₂), in a periodic cell of 11.07 by 11.07 Å at 90° (1.22 nm²) that is 27.5 Å high. The cell's sides and the held atoms' places were set beforehand, with our DFT code, another plane-wave PAW code.", "dft": "Plane-wave PAW DFT in VASP 6.6.1, with a cutoff of 500 eV, a 2×2 mesh of k-points shifted from Γ by 0.5 and 0.5 of a step, Gaussian smearing of 0.01 eV and a dipole correction. Each gas is one molecule in a box, at the same cutoff. The PAW datasets are VASP's Cl_h, Ge_GW, Ge_d, H_GW and Si, whose projectors are applied in real space on slabs. Of an element's two, the one with the d shell as valence is for its atoms in the bonds that the search named, those that leave, those bound to N, O or F before the step, and a gas's. Structures were converged on r²SCAN+rVV10's own forces, to 0.03 eV/Å unless a doubt says otherwise, by our optimiser, in which a learned potential only chooses the next point. Each energy is then a single point from a fresh start, with its total moment held at a whole number. Where a closed shell on a slab had orbitals that polarise easily, or a narrow gap, a start with opposed moments was tried too, and a triplet if that won, if the gap was narrow or, in r²SCAN+rVV10, if one atom had filled and empty levels close together. A molecule with a small gap was tried at other total moments. Other methods began from r²SCAN+rVV10's moments, and on a slab kept an open shell's total. The lowest state is given, and that search can miss a lower one. The values in HSE06-D3(BJ), rev-vdW-DF2 and RPBE are such single points on r²SCAN+rVV10's structures, and not those methods' own minima or saddles. RPBE has no dispersion term, so can put a state that dispersion binds, as it does a large adsorbed molecule, far too high. Short launches in RPBE start each run, seed its spins, and print the charges of r²SCAN+rVV10's orbitals, which they then hold still. Their energies and forces, of which VASP can warn, aren't used. HSE06's exact exchange is on VASP's coarser grid (PRECFOCK = Fast), which by an estimate puts about 1% of such cases off by 0.02 to 0.05 eV, or over 10% of a small value.", "search": "Paths were searched with the potential PET-MAD (PET-MAD-S 1.6, learned from r²SCAN without spin), with D3(BJ) added. From 1 choice of reacting atoms it relaxed 80 poses with the bonds half made, tried to climb from 0 of them to saddles, and drove the bonds from 26 other starts, and found 0 paths. One of the lowest paths was then tried in DFT. A path, or another reaction altogether, may exist. Beside those counts, a second search from 20 new starts, with another learned potential, offered DFT one further path. Paths that begin after some other reaction were refused. The lowest product was also sought by a second search, from new starts. In a further try DFT led the etchant to the bond along 4 open lines, which PET-MAD had helped to choose. On a line, one of the etchant's atoms was held near points 0.2 Å apart while the rest relaxed roughly, and was then let go. Saddles were sought freely from the humps of any line that ended as asked. Of 4 starts, none gave the step's new bonds with no other change, and 4 took the etchant to another atom or bond.", "zero_point_terms": "They are harmonic, from the vibrations of 10 atoms at and around the reacting bonds, with all the others held. DFT's are from central differences of 0.03 Å, which soften the turning of an X–H, so that a free H₂'s or HF's reads up to about 200i cm⁻¹. "}, "known_errors": ["For five abstractions of H from silanes and germane by H or Br atoms in the gas, whose measured activation energies are 0.03 to 0.22 eV, r²SCAN+rVV10 and HSE06-D3(BJ) gave no barrier, and CCSD(T) on r²SCAN+rVV10's paths was 67% too low, so all missed our mark. The highest step of one atom's removal didn't predict the measured activation energies of eight whole etches of Si and SiO₂, and missed our mark. Three of those, all by halogens or their atoms, had a stage for which no path to a stable product was found, and the other five were off by 0.8 eV on average (about 80%). These checks, and any counts of repeated searches, are from calculations in our DFT code, another code. The quickest 26 of 28 steps that were searched afresh in both codes had the same sort of outcome, though in one a search found only a part of the path. Their r²SCAN+rVV10 barriers and other energies differed by a mean 0.018 eV (under 2%), and by at most 0.05 eV but for two reaction energies (0.13 and 0.28 eV), whose searches probably found different products. The other 2 weren't compared.", "In a random 44 steps with a whole barrier, a harder search from another seed moved that by a mean 0.04 eV (3%), and lowered no highest saddle by over 0.05 eV, but in two it found only a barrier 0.3 or 0.5 eV (5 or 48%) higher. Of eight with a partial or stray path, it lowered one by 1.05 eV (75% of those barriers' mean). Of 11 with no barrier, it gave a saddle in one. ", "Energies are electronic ones, extrapolated to no smearing, with no zero-point, thermal or entropy terms and no spin–orbit coupling. They hold for this slab and coverage, and the slab's size wasn't varied for this case.", "A surface that earlier steps prepared may not be in its lowest form. ", "So the lack of a path doesn't show that this step is hard.", "The earlier steps leave the group in a pit, where its neighbours' new atoms can press on it, and its leaving relieves that strain. "], "doubts": ["Semilocal DFT spreads an unpaired electron too widely, which usually lowers a radical's barriers, and can remove them.", "The alloy is one random arrangement, with each layer half Ge and every dimer Si–Ge, whereas Ge gathers at a real face.", "Some of these results are doubtful; see the notes after them."], "reacting_bonds": {"mechanism_searched": "The radical binds to the reacting Ge atom, and the bond parts. An attack on the bond's other atom is another step.", "where_the_product's_search_began": "directly", "bonds_to_form": ["Ge54–H85"], "bonds_to_break": ["Ge54–Si43"]}, "outcome": "No path for this step was found, so the barrier is unknown. The search ended thus: “It reacted in another way first.” The product is the lowest that a separate search with the potential found, relaxed by DFT. That was the first search's, and one with just the named bonds changed was then found.", "values": [{"quantity": "barrier", "definition": "No path was found.", "eV": null}, {"quantity": "adsorption energy", "definition": "The energy of the adsorbed complex less that of the reactants apart. It's negative where the gas binds, before it reacts. Only places near the reacting sites were searched.", "eV": {"r²SCAN+rVV10": -0.04, "HSE06-D3(BJ)": -0.02, "rev-vdW-DF2": -0.04, "RPBE": 0.03}, "agreement": "The slab's 3 methods with dispersion agree on the sign, and span 0.02 eV.", "zero_point_term_to_add_eV": {"r²SCAN+rVV10": 0.01}}, {"quantity": "reaction energy, with further reactions", "definition": "The energy of the products apart less that of the reactants apart. It's negative where the step releases energy. It isn't that of the equation as written, since other bonds have changed too (in the surface after the step, Ge46–Cl84 parted).", "eV": {"r²SCAN+rVV10": -3.55, "HSE06-D3(BJ)": -3.41, "rev-vdW-DF2": -3.47, "RPBE": -5.36}, "agreement": "The slab's 3 methods with dispersion agree on the sign, and span 0.14 eV, or 4% of r²SCAN+rVV10's value. RPBE, without dispersion, has the same sign as r²SCAN+rVV10.", "zero_point_term_to_add_eV": {"r²SCAN+rVV10": 0.2}}, {"quantity": "reaction energy to the lowest product found", "definition": "The same equation's energy, to the lowest product of a separate search over sites and conformers, which a learned potential proposed and DFT relaxed. No path to that product was calculated. This case's series take this value. Its route or site: directly. In it Si43 is bonded to Si51, Si35 and Si34.", "eV": {"r²SCAN+rVV10": -3.26, "HSE06-D3(BJ)": -3.11, "rev-vdW-DF2": -3.19, "RPBE": -5.09}, "agreement": "The slab's 3 methods with dispersion agree on the sign, and span 0.15 eV, or 5% of r²SCAN+rVV10's value. RPBE, without dispersion, has the same sign as r²SCAN+rVV10."}], "states": {"about": "All of these are r²SCAN+rVV10's, unless a key names another method. An atom's number is its place in the cell, and a bonded neighbour is any atom within about 1.3 times the sum of the covalent radii, which at a saddle can be a mere contact. Energies count from the surface before the step, with any arriving gas far away. Stiff vibrations are the harmonic ones above 1300 cm⁻¹, of the atoms around the reacting bonds alone. An atom's moment is that within its Voronoi cell. A slab's gap and edges are those of the whole thin slab at its k-points, surface states and underside included, so they aren't the material's own. Those points omit Γ, so they can overstate even the slab's gap, and serve only to compare states. Where a molecule has no bound empty level, its LUMO is a state of its box. The dipole is the whole cell's, and is positive where its positive end is on top. Bader's charges are left out where their basins were doubtful, and on a slab with covalent bonds between like atoms, where their signs can mislead. Hirshfeld's are on another scale, and are usually several times smaller. ", "in_order": [{"state": "the surface before the step", "is": "a minimum", "lengths_Å": {"Ge54–Si43": 2.53}, "bonded_neighbours_Å": {"Si43": "Si51 2.38, Si35 2.43, Si34 2.45, Ge54 2.53", "Ge54": "Cl83 2.18, Cl78 2.18, Cl81 2.20, Cl84 2.77, Si43 2.53"}, "hirshfeld_charges_e": {"Si43": 0.02, "Ge54": 0.25}, "gap_eV": {"r²SCAN+rVV10": 1.53, "HSE06-D3(BJ)": 1.97}, "band_edges_from_the_vacuum_eV": {"r²SCAN+rVV10": {"highest_filled": -6.57, "lowest_empty": -5.03}, "HSE06-D3(BJ)": {"highest_filled": -6.87, "lowest_empty": -4.9}}, "dipole_e_Å": -1.06}, {"state": "the arriving gas", "is": "an atom of H", "bonded_neighbours_Å": {"H85": "none"}, "hirshfeld_charges_e": {"H85": 0.0}, "moments_muB": {"molecule": 1.0, "H85": 1.0}}, {"state": "the adsorbed complex", "is": "a minimum off the path, the lowest that was found with the gas whole, which may lie at another site", "energy_eV": -0.04, "lengths_Å": {"H85–Cl83": 3.07, "H85–Cl81": 3.39}, "bonded_neighbours_Å": {"Cl81": "Ge54 2.19", "Cl83": "Ge54 2.18", "H85": "none"}, "hirshfeld_charges_e": {"Cl81": -0.11, "Cl83": -0.14, "H85": -0.01}, "moments_muB": {"cell": 1.0, "H85": 0.98}, "gap_eV": {"r²SCAN+rVV10": 1.53, "HSE06-D3(BJ)": 1.97}, "dipole_e_Å": -1.08}, {"state": "the surface after the step", "is": "a minimum", "bonded_neighbours_Å": {"Si43": "Cl84 2.09, Si34 2.35, Si51 2.35, Si35 2.40"}, "hirshfeld_charges_e": {"Si43": 0.09}, "moments_muB": {"cell": 1.0, "Ge46": 0.53}, "gap_eV": {"r²SCAN+rVV10": 0.79, "HSE06-D3(BJ)": 1.14}, "band_edges_from_the_vacuum_eV": {"r²SCAN+rVV10": {"highest_filled": -5.85, "lowest_empty": -5.05}, "HSE06-D3(BJ)": {"highest_filled": -6.06, "lowest_empty": -4.92}}, "dipole_e_Å": -0.85, "other_bonds_since_the_reactants": "Si43–Cl84 formed, and Ge46–Cl84 parted"}, {"state": "the leaving gas", "is": "a molecule of GeHCl₃", "lengths_Å": {"Ge54–H85": 1.52}, "stiff_vibrations_per_cm": [2188], "bonded_neighbours_Å": {"Ge54": "H85 1.52, Cl78 2.12, Cl81 2.12, Cl83 2.12", "H85": "Ge54 1.52"}, "hirshfeld_charges_e": {"Ge54": 0.4, "H85": -0.02}, "homo_lumo_gap_eV": {"r²SCAN+rVV10": 5.88, "HSE06-D3(BJ)": 6.89}}]}, "structures": {"about": "Positions in Å of the reacting groups and the atoms that hold them, with the vacuum along +z. The minima and saddles are r²SCAN+rVV10's. The slab is periodic in its plane, so two bonded atoms may be printed a cell apart.", "the surface before the step": "Si34 5.48 8.36 12.80; Si35 2.79 11.01 12.58; Si43 4.18 9.87 14.21; Si51 5.12 11.80 15.22; Ge54 3.62 9.15 16.57; Cl78 5.74 8.69 16.84; Cl81 3.10 11.03 17.57; Cl83 2.83 7.85 18.13; Cl84 2.97 6.86 15.14", "the surface after the step": "Si34 5.62 8.35 12.54; Si35 2.73 10.95 12.48; Si43 4.29 9.75 13.86; Si51 5.04 11.56 15.16; Cl84 3.72 8.33 15.28"}, "notes_on_the_results": {"doubts": ["The layer is crowded, with a Cl of the reacting atom 3.07 Å from another atom's, and the energies include that strain or its relief.", "By the surface after the step, Ge46–Cl84 parted too. The equation doesn't show that, and the energies include it."]}, "run_times": ["search for the lowest product with the learned potential PET-MAD and D3(BJ), 3 runs (82 to 85 atoms): 148 to 259 s each on 16 vCPUs (AMD EPYC, Intel Xeon).", "relaxations with the learned potential PET-MAD and D3(BJ) (84 atoms): 299 s on 8 vCPUs (AMD EPYC).", "search for the step's paths with the learned potential PET-MAD and D3(BJ), 2 runs (85 atoms): 854 to 3,330 s each on 16 vCPUs (AMD EPYC).", "starts for a second search with the learned potential PET-MAD and D3(BJ), 2 runs (85 atoms): 263 to 289 s each on 8 vCPUs (AMD EPYC).", "searches for saddles and their ends with a learned potential, and not DFT, 2 runs (85 atoms): 99 to 204 s each on one shared H100.", "single points on a second search's paths with the learned potential PET-MAD and D3(BJ), 2 runs (85 atoms): 27 to 79 s each on 4 vCPUs (AMD EPYC).", "first guesses at the step's saddles with the learned potential PET-MAD and D3(BJ) (85 atoms): 276 s on 16 vCPUs (AMD EPYC).", "relaxations with a learned potential, and not DFT (80 atoms): 8 s on one shared H100.", "checks of the proposed structures with the learned potential PET-MAD and D3(BJ) (85 atoms): 54 s on 8 vCPUs (AMD EPYC).", "single points of a molecule or a capped cluster in HSE06-D3(BJ), ωB97M-V, r²SCAN+rVV10, in a triple-zeta basis, in PySCF, 4 runs (33 to 34 atoms): 522 to 1,689 s each on 32 vCPUs (AMD EPYC, Intel Xeon).", "single points of a molecule or a capped cluster in HSE06-D3(BJ), ωB97M-V, r²SCAN+rVV10, in a triple-zeta basis, in PySCF (1 atoms): 7 s on 8 vCPUs (Intel Xeon).", "search for open lines to the bond with the learned potential PET-MAD and D3(BJ) (85 atoms): 343 s on 16 vCPUs (AMD EPYC)."]}